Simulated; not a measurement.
{"formula": "GeTe", "space_group": "Pnma", "property": "core-level binding energy in X-ray photoemission", "of": {"line": "Ge 3d5/2"}, "method": {"name": "HSE06 without the valence electrons' spin–orbit coupling, with a core electron taken out of one atom in a supercell of 64 atoms, and the valence electrons relaxed (ΔSCF)", "program": "dft", "known_error": "In our tests without moments, this calculation in HSE06 put 15 measured lines of elements past Ti too low by 0.4 to 2.8 eV, so only differences between one element's crystals should be set against measurements."}, "notes": ["The hole leaves the supercell charged. The DFT code adds 0.10 eV for its periodic images, with the electrons' permittivity of 13.0 to 21.7 that it gives in r²SCAN.", "Counted from the valence band's top, an energy tells as much of that top as of the atom's charge, and a spectrum that is counted from the Fermi level would lie higher.", "If the valence band's top is mainly of the p states of Te, spin–orbit coupling would raise it, and the energy with it, by tenths of an eV.", "The energies are the calculation's own, with no measured line to set their scale. In the supercell, the DFT code's search for a lower state of the electrons was off. Satellites, vibrations and surfaces are left out."], "caution": "The crystal's structure or ground state is in some doubt; see the notes after the results.", "values": {"binding_energy_from_the_valence_band_top_eV": 29.33, "counted_from": "the valence band's top"}, "structure": {"cell": {"a": 11.815, "b": 4.14, "c": 4.635}, "sites": [["Ge", "4c", 0.1299, 0.25, 0.0945], ["Te", "4c", 0.358, 0.25, 0.9925]], "relaxed_in": "r²SCAN+rVV10", "starting_structure": "a calculated one from the Materials Project"}, "ground_state": {"method": "r²SCAN+rVV10", "program": "dft", "energy_above_hull_meV_per_atom": 57, "magnetic_order": "none"}, "notes_on_the_results": {"notes": ["The same calculation in plain r²SCAN gives 30.17 eV. Part of that difference is the core's own, and alike in all of the element's crystals.", "The energies include +0.08 eV, by which a finer search of the k-points moves their zero in the ground state's own functional.", "The remaining notes are on the crystal's structure and ground state.", "Started from a learned potential's guess instead, DFT relaxes the crystal into another form, with space group Pnma and 26.71 Å³ per atom, which is 15 meV per atom lower.", "The crystal lies 57 meV per atom above another structure of this formula, one from Alexandria in space group R-3m.", "Another structure of this formula, one from the Materials Project in space group R3m, lies 32 meV per atom below the crystal.", "In r²SCAN+rVV10, a gap as narrow as this crystal's is often half the real one, or less."]}, "run_times": {"this_property": ["HSE06 single point (8 atoms, 72 k-points): 25 s on 16 vCPUs (AMD EPYC).", "r²SCAN DFPT permittivity and Born charges with their ground state (8 atoms, 168 k-points, further k-points of its own for the field's response): 68 s on 16 vCPUs (AMD EPYC).", "pydefect, image-charge correction: 2 s on 4 vCPUs (AMD EPYC).", "HSE06 ΔSCF core-level binding energy from a ground state and a spin-polarised core-hole run (64 atoms, 9 k-points): 2.4 h on 32 vCPUs (Intel Xeon).", "r²SCAN+rVV10 single point (8 atoms, 72 k-points): 8 s on 4 vCPUs (AMD EPYC).", "r²SCAN single point (8 atoms, 72 k-points): 6 s on 4 vCPUs (AMD EPYC).", "r²SCAN ΔSCF core-level binding energy from a ground state and a spin-polarised core-hole run (64 atoms, 9 k-points): 3.0 min on 16 vCPUs (AMD EPYC).", "Together these used 77 vCPU-hours."]}}